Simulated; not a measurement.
{"formula": "CrMnAs", "space_group": "P4/nmm", "property": "altermagnetism and spin splitting", "method": {"name": "r²SCAN", "program": "dft", "known_error": "Its classing of a given order agreed with a second analysis for all 137 antiferromagnets in our tests, so it is as sure as the calculated order and structure."}, "notes": ["The remaining notes are on the crystal's structure and ground state.", "r²SCAN puts the magnetic metals Cr, Fe and Co too low in energy beside many of their compounds, so one that has been made can seem unstable, most of all where that element is among its competing phases.", "r²SCAN can give a metal moments that are too large, or that the real one lacks, and can choose the wrong order.", "r²SCAN's large moments on Cr or Mn made several metals' volumes over 5% too large in our tests."], "caution": "The crystal's structure or ground state is in some doubt; see the notes after the results.", "structure": {"origin_choice": 2, "cell": {"a": 3.883, "c": 6.407}, "sites": [["Cr", "2a", 0.75, 0.25, 0], ["Mn", "2c", 0.25, 0.25, 0.3387], ["As", "2c", 0.25, 0.25, 0.733]], "relaxed_in": "r²SCAN", "starting_structure": "a calculated one from the Open Quantum Materials Database"}, "values": {"is_altermagnet": false, "largest_spin_moment_within_a_sphere_μB": 4.0}, "measured": ["Measured: ordered moment 3.14 μB (Cu2Sb type, for Mn, M(II) site, mainly Mn)."], "ground_state": {"method": "r²SCAN", "program": "dft", "energy_above_hull_meV_per_atom": 33, "magnetic_order": "antiferromagnetic"}, "notes_on_the_results": {"notes": ["In the calculated order, spins are opposed in all of the Cr–Cr pairs at 2.75 Å and in half of the Cr–Mn pairs at 2.91 Å. The real crystal's pattern can be another.", "It isn't an altermagnet, since an inversion takes one spin's atoms to the other's, which makes the two spins' bands the same at every k-point. None of the orders that were searched is one.", "The remaining notes are on the crystal's structure and ground state.", "In its magnetic order, a distortion strains the crystal by up to 0.5% and shifts atoms by up to 0.05 Å, which is averaged out in the structure that is given."]}}